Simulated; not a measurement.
{"formula": "Ag3Ga", "space_group": "Pmmn", "property": "relaxed structure and formation energy", "method": {"name": "r²SCAN", "program": "dft", "known_error": "On alloys and other crystals with few anions or none in our tests, it missed measured formation enthalpies by 0.05 eV per atom and volumes by 1.5% on average. Its competing phases and elements may have used any of our builds. Put on one zero, their energies agreed within 0.13 meV per atom in nine of ten, but about one magnetic run in fifty ended in another state."}, "notes": ["A learned potential took the relaxation's first steps, and DFT finished it. No distortion of lower symmetry was looked for, except any that an order of spins or orbitals brings, so the crystal may be unstable against one.", "The hull is built from a list of measured and predicted phases of these elements, in the same method. Most of those were relaxed by a learned potential and then loosely by DFT, which in a few left the potential's cell as it was.", "In our tests the cohesive energies of 22 transition metals missed by 0.4 eV per atom on average, and a compound carries its elements' errors in proportion.", "The states at the Fermi level are averaged over about 0.1 eV.", "A label such as Ag1 counts that element's sites, in the structure's order.", "The formation energy is relative to fcc Ag and α-Ga."], "structure": {"origin_choice": 2, "cell": {"a": 4.669, "b": 5.772, "c": 5.019}, "sites": [["Ag", "2a", 0.25, 0.25, 0.1567], ["Ag", "4e", 0.25, 0.0009, 0.6661], ["Ga", "2b", 0.25, 0.75, 0.1756]], "relaxed_in": "r²SCAN", "before_relaxation": {"source": "a guess, made by putting other elements into a known structure and scaling its cell", "space_group": "Pmmn", "origin_choice": 2, "cell": {"a": 4.664, "b": 5.762, "c": 5.078}, "sites": [["Ag", "2a", 0.25, 0.25, 0.17], ["Ag", "4e", 0.25, 0, 0.667], ["Ga", "2b", 0.25, 0.75, 0.17]]}}, "values": {"formation_energy_eV_per_atom": 0.01, "energy_above_hull_meV_per_atom": 24, "cohesive_energy_eV_per_atom": 2.85, "band_gap_eV": 0.0, "states_at_fermi_level_per_eV_per_atom": 0.31, "unenhanced_sommerfeld_coefficient_mJ_per_K2_per_mol_of_atoms": 0.74, "density_g_per_cm3": 9.66, "volume_Å3_per_atom": 16.91, "magnetic_order": "none", "dimensions_of_bonding": 3, "is_polar": false, "nearest_neighbours_Å": {"Ag–Ag": 2.85, "Ag–Ga": 2.85}, "neighbours": {"Ag1": "8 Ag (2 at 2.85, 4 at 2.89 and 2 at 2.93 Å) and 4 Ga (2 at 2.87 and 2 at 2.89 Å) [anticuboctahedron]", "Ag2": "8 Ag at 2.85 to 2.93 Å and 4 Ga (2 at 2.85, 1 at 2.86 and 1 at 2.94 Å) [anticuboctahedron]", "Ga": "12 Ag at 2.85 to 2.94 Å [anticuboctahedron]"}, "lowest_mixture_of_other_formulas": [{"formula": "Ag7Ga2", "space_group": "P-62m", "share_of_atoms": 0.964, "formation_energy_eV_per_atom": -0.014, "structure_is_by_analogy": true}, {"formula": "Ga", "share_of_atoms": 0.036}], "energy_above_that_mixture_meV_per_atom": 24}, "notes_on_the_results": {"notes": ["Another structure of this formula, one built by analogy with a form of Ag₃Al, in space group R3, lies 24 meV per atom below the crystal. That structure has a formation energy of −0.014 eV per atom and 16.9 Å³ per atom, and is listed with 20 atoms in its primitive cell. On its own mesh of k-points, that structure's gap is zero in r²SCAN.", "No lower state came from starting with parallel spins."]}, "run_times": {"relaxation_and_ground_state": ["The learned potential PET-MAD, first guess at the structure, which DFT may not use (8 atoms): 10 s on 4 vCPUs (Intel Xeon).", "r²SCAN single point, 5 runs (8 atoms): from 13 s (240 k-points, light settings) to 42 s (672 k-points) on 4 vCPUs (Intel Xeon), summing to 2.0 min.", "r²SCAN relaxation, 2 runs (8 atoms): 8 s (300 k-points, 5 steps) and 20 s (672 k-points, 6 steps) on 16 vCPUs (Intel Xeon).", "r²SCAN single point with band energies (8 atoms, 336 k-points, bands at 270 k-points): 10 s on 16 vCPUs (Intel Xeon).", "Together these used 19 vCPU-minutes."]}}